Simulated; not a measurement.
{"formula": "AgGaS2", "space_group": "Pna2_1", "property": "point defect", "of": {"defect": "Ga on Ag's site"}, "method": {"name": "HSE06 supercell at one k-point, with the atoms held where r²SCAN left them after a search in PBEsol, and corrected for its size", "program": "VASP 6.6.1, with our DFT code for the band gap and the permittivities, and pydefect 0.10.1 for the correction"}, "notes": ["Charges from +2 to 0 were calculated, in a supercell of 64 atoms whose images lie 12.3 Å apart. There, at one mean-value k-point, away from Γ, VASP relaxed twelve defect structures with PBEsol, and then, with r²SCAN, the best at each charge that the defect held. A relaxation stops, often at its first step in the second functional, once it is predicted to gain under 4 meV more in the first or 8 meV in the second, and that gain is counted. One that runs out of steps may have up to 50 meV left. The size correction (after Kumagai and Oba) uses a static permittivity of 8.7 to 9.1 by axis.", "Only the nearest neighbours are listed, so longer bonds may be left out.", "The remaining notes are on the crystal's structure and ground state.", "r²SCAN puts Cu's and Ag's filled d levels too high, so such a compound's gap is typically 0.6 to 1.1 eV too narrow, and can close."], "caution": "Some of these results are doubtful; see the notes after them.", "values": {"host_band_gap_eV": 2.38, "stable_charges": [2, 0], "further_charges_may_be_stable": true, "transition_levels": [{"charges": "+2/0", "above_valence_band_eV": 1.5, "below_conduction_band_eV": 0.89}]}, "structure": {"cell": {"a": 6.631, "b": 8.043, "c": 6.478}, "sites": [["Ag", "4a", 0.0856, 0.1263, 0], ["Ga", "4a", 0.0689, 0.6261, 0.008], ["S", "4a", 0.0589, 0.6083, 0.6545], ["S", "4a", 0.1001, 0.1404, 0.6097]], "relaxed_in": "r²SCAN", "starting_structure": "a guess, made by putting other elements into another crystal's structure, and relaxing or resizing it with learned potentials"}, "ground_state": {"method": "r²SCAN", "program": "our DFT code", "energy_above_hull_meV_per_atom": 0, "magnetic_order": "none"}, "notes_on_the_results": {"notes": ["VASP then ran HSE06 on three of the defect's structures and on the perfect cell, with the atoms held. Those are the states that were stable in r²SCAN or might become so, and the hybrid hasn't tested any other charge. The valence-band top is the perfect cell's highest level, moved by r²SCAN's step from its k-point to the true top, and the gap of 2.4 eV is HSE06's by our DFT code.", "As the Fermi level rises through the gap, the defect's charge goes from +2 to 0. (+2/0) lies 1.50 eV above the valence-band top and 0.89 eV below the conduction-band bottom. It takes more than one electron at once, but there the charge +1 lies 0.05 eV higher, so near that a negative U isn't shown. No negative state was found to be stable in the gap.", "Counting from the valence-band top, the study from r²SCAN's energies, in the same gap, has (+2/0) at 1.46 eV.", "At a charge of +2, it has 4 S at 2.31 to 2.35 Å, where Ag had 4 S at 2.53 to 2.57 Å. At a charge of 0, it has 3 S at 2.64 to 2.68 Å, 1 Ag at 2.95 Å and 1 Ga at 3.22 Å, where Ag had 4 S at 2.53 to 2.57 Å (of which 1 S is now 3.41 Å away), and lies 1.2 Å off the site.", "No run was made at a negative charge, since the search stops where PBEsol shows no level of the defect's own for more electrons, so such a state isn't ruled out.", "Another form of this crystal is 3 meV per atom lower, so this one may be unstable to a distortion that this supercell can't hold."], "on_the_method": {"known_error": "This sort of defect wasn't checked systematically, but donors' levels deeper than 0.1 eV were 0.3 eV from measured ones on average, and anion vacancies' 0.5 eV."}}, "run_times": {"this_property": ["Our DFT code, r²SCAN single point (16 atoms, 36 k-points): 17 s on 4 vCPUs (AMD EPYC).", "Our DFT code, HSE06 single point with band energies (16 atoms, 36 k-points, bands at 1 k-point): 1.8 min on 16 vCPUs (AMD EPYC).", "Our DFT code, r²SCAN single point with band energies (16 atoms, 64 k-points, bands at 4 k-points): 21 s on 4 vCPUs (AMD EPYC).", "Our DFT code, r²SCAN DFPT Γ-point phonons, permittivity and Born charges with their ground state (16 atoms, 48 k-points, further k-points of its own for the field's response): 1.9 min on 16 vCPUs (AMD EPYC).", "pydefect, finite-size charge corrections, 11 runs: 2 s each on 4 vCPUs, summing to 22 s.", "Its runs, timed or not, include those on the perfect crystal, and the semilocal search for the defect's structures."]}}